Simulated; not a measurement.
{"formula": "Ca2RuSn3", "space_group": "P6_3/mmc", "property": "orbital make-up of the electronic states", "method": {"name": "r²SCAN, with Löwdin's projections of the states", "program": "our DFT code", "known_error": "In our tests on 61 crystals, our DFT code and VASP agreed within 0.05 eV on a centre and 1 point on a share nine times in ten, but another choice of orbitals often changes a share by 10 to 60% of itself, and typically moves a centre by 0.1 eV, or by 0.3 for an early metal's d and 0.7 for a metal's p."}, "notes": ["Our DFT code projects the states on free atoms' orbitals, made orthogonal by Löwdin's method, and our own script averages over energy, so counts and shares are approximate.", "A shell's centre is the mean energy of the middle 80% of its filled states, over all its element's atoms, and its marks are the means around their 10% and 90% points. Its count includes its share of the bonds, so a formally empty shell has one too.", "Energies are from the Fermi level, and states are counted down to −12 eV, or −17 for Sn 5s and Sn 5p. A shell may have gaps between its marks, so its centre is a mean and needn't be a level. Weight in a distant band can pull a mark far out, and the centre too.", "Densities of states are of both spins, and are converged to about 5%, except beside narrow peaks and in dips. Those at the Fermi level are averaged over about 0.1 eV, so beside a steep edge they take in its tail.", "The rest of the states lies in shells that aren't named, such as most elements' outer s, or in no orbital, as between the atoms. Most metals' empty p shells aren't projected on, so their neighbours' counts and shares take in part of that weight.", "The empty d shell of Ca is projected on for the shares, and not for the counts.", "The d shell of Ca is wide enough to take in part of the neighbours' states, so its weight at the Fermi level can be too high.", "These states are calculated without spin–orbit coupling, which would split Sn 5p."], "caution": "The crystal's structure or ground state is in some doubt; see the notes after the results.", "structure": {"cell": {"a": 6.047, "c": 8.839}, "sites": [["Ca", "4f", "1/3", "2/3", 0.054], ["Ru", "2a", 0, 0, 0], ["Sn", "6h", 0.834, 0.668, 0.25]], "relaxed_in": "r²SCAN", "starting_structure": "a calculated one from the Alexandria database"}, "values": {"filled_shells": {"Ru 4d": {"electrons_per_atom": 7.7, "centre_eV": -2.01, "lower_mark_eV": -3.9, "upper_mark_eV": -0.8}, "Sn 5s": {"electrons_per_atom": 1.5, "centre_eV": -7.86, "lower_mark_eV": -10.4, "upper_mark_eV": -3.5}, "Sn 5p": {"electrons_per_atom": 3.2, "centre_eV": -3.25, "lower_mark_eV": -7.4, "upper_mark_eV": -1.0}}, "states_at_the_fermi_level_per_eV_per_atom": 0.14, "mean_states_per_eV_per_atom_in_ranges_from_the_fermi_level": {"−1.5 to 0 eV": 0.5, "−0.3 to 0 eV": 0.11, "0 to 0.3 eV": 0.5, "0 to 1.5 eV": 0.55}, "shares_at_the_fermi_level_percent": {"Ru 4d": 35, "Sn 5p": 25, "Ca 3d": 20, "Sn 5s": 15, "the rest": 7}, "states_at_the_fermi_level_per_eV_per_atom_of_its_element": {"Ca 3d": 0.085, "Ru 4d": 0.3, "Sn 5s": 0.042, "Sn 5p": 0.071}}, "ground_state": {"method": "r²SCAN", "program": "our DFT code", "energy_above_hull_meV_per_atom": 71, "magnetic_order": "none"}, "notes_on_the_results": {"notes": ["Within 1.5 eV of the Fermi level the density of states, per eV and atom and averaged over about 0.1 eV, is highest (1.14) at the lower end of that range. Within 1.5 eV of the Fermi level it is lowest (0.086) at −0.10 eV.", "The remaining notes are on the crystal's structure and ground state.", "The ground state's bands, in r²SCAN, touch or overlap only slightly, and that functional can close a real gap."]}, "run_times": {"this_property": ["Our DFT code, r²SCAN single point with density of states, 2 runs (12 atoms, 196 k-points, 1,352-point k-mesh for the density of states): 13 to 16 s each on 16 vCPUs (AMD EPYC).", "Of these, the runs added for the analysis of the shells (methods run: r²SCAN) used 4.3 vCPU-minutes.", "Of these, the runs added for the analysis of the Fermi level (methods run: r²SCAN) used 3.5 vCPU-minutes.", "A calculation may also rest on runs that weren't added for it."]}}